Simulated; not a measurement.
{"formula": "YbIn2Se4", "space_group": "Cccm", "property": "lattice thermal conductivity", "of": {"temperature_K": 300}, "method": {"name": "the phonons' Boltzmann equation with three-phonon, four-phonon and isotope scattering but none by electrons, and wave-like tunnelling between branches, on forces from r²SCAN+rVV10", "program": "The DFT code, phono3py 4.13 and FourPhonon 1.3, with our own scripts for the force constants", "known_error": "In our test of r²SCAN near 300 K on 44 crystals that are bonded in three dimensions, it lay typically 13% above single crystals' measured values and 50% above polycrystals', and one in ten was off by a factor of 2. None of those was a metal or a magnet, or held hydrogen."}, "notes": ["The crystal is taken as perfectly ordered, and any mixing of its elements on one kind of site, as in a solid solution, would usually lower the conductivity, and greatly if their masses differ widely.", "The conductivity is a mean over directions, for the perfect lattice as it is at 0 K, whether or not that survives to this temperature.", "The force constants were fitted to the forces in 100 randomly displaced supercells, without the long-range forces of Born charges, which need a gap.", "The strongest bonds set the cubic forces' share, which says little of a loosely held atom.", "The carriers' medians are weighted by the heat that each mode carries, and that of the free path needn't be the product of the other two. These medians follow whichever modes still carry the heat, so more scattering can raise them.", "Branches are counted from the lowest at each wavevector.", "The phonons' mesh has 630 wavevectors, and a listed mode's share of the heat is that of all its equivalent wavevectors together. The modes nearest Γ also stand for the longer waves that the mesh misses, so their shares, and those of the lowest frequencies, depend on the mesh.", "Tunnelling between branches is in the conductivity, and is left out of the shares of the heat and of the medians.", "An element's sites are numbered in the order in which the structure lists them.", "The heat capacity and the diffusivity too are the vibrations' alone.", "The supercells' electrons are smeared by 0.2 eV, which weakens any anomaly that comes from the Fermi surface.", "Wavevectors q are in the reciprocal axes of the conventional cell.", "The values leave out spin–orbit coupling.", "The remaining notes are on the crystal's structure and ground state.", "r²SCAN binds trivalent Yb too weakly, by about 0.6 eV for each Yb atom beyond its usual error, and divalent YbCl₂ by 0.4, in our tests against measurement.", "r²SCAN puts ytterbium's filled 4f states too high, so the real gap may be much wider than r²SCAN's."], "values": {"conductivity_W_per_m_K": 0.88, "conductivity_by_axis_W_per_m_K": {"a": 1.2, "b": 0.72, "c": 0.72}, "isotopically_pure_conductivity_W_per_m_K": 0.88, "conductivity_in_100_nm_grains_W_per_m_K": 0.71, "conductivity_by_axis_within_one_100_nm_grain_W_per_m_K": {"a": 0.94, "b": 0.62, "c": 0.56}, "frequency_below_which_heat_is_carried_in_100_nm_grains_cm-1": {"50%": 33, "90%": 140}, "percent_of_heat_by_the_lowest_three_branches_in_100_nm_grains": 56, "lattice_thermal_diffusivity_mm2_per_s": 0.59, "isochoric_heat_capacity_MJ_per_m3_K": 1.5, "heat_carriers": {"median_free_path_nm": 14, "median_speed_km_per_s": 1.6, "median_lifetime_ps": 8.0, "percent_of_heat_capacity_that_carries_half_the_heat": 0.77}, "frequency_below_which_heat_is_carried_cm-1": {"50%": 28, "90%": 110}, "percent_of_heat_by_frequency_cm-1": {"0 to 20": 23, "20 to 40": 43, "40 to 60": 11, "60 to 80": 8, "80 to 100": 3, "100 to 120": 3, "120 to 140": 0, "140 to 160": 2, "160 to 180": 1, "over 180": 5}, "percent_of_heat_by_branch": {"1": 15, "2": 26, "3": 25, "4": 4, "5": 4, "6": 1, "7 to 42": 27}, "modes_that_carry_the_most_heat": [{"branch": 3, "at": "q = (1/9, 0, 0)", "equivalent_wavevectors": 2, "frequency_cm-1": 23, "speed_km_per_s": 3.9, "lifetime_ps": 40, "percent_of_heat": 5.3}, {"branch": 3, "at": "q = (0, 0, 1/5)", "equivalent_wavevectors": 2, "frequency_cm-1": 21, "speed_km_per_s": 3.2, "lifetime_ps": 34, "percent_of_heat": 3.6}, {"branch": 3, "at": "q = (1/9, 1/7, 0)", "equivalent_wavevectors": 4, "frequency_cm-1": 24, "speed_km_per_s": 3.6, "lifetime_ps": 17, "percent_of_heat": 3.1}, {"branch": 2, "at": "q = (1/9, 0, 1/5)", "equivalent_wavevectors": 4, "frequency_cm-1": 18, "speed_km_per_s": 2.0, "lifetime_ps": 43, "percent_of_heat": 2.8}, {"branch": 3, "at": "q = (1/9, 0, 1/5)", "equivalent_wavevectors": 4, "frequency_cm-1": 28, "speed_km_per_s": 3.1, "lifetime_ps": 15, "percent_of_heat": 2.3}, {"branch": 2, "at": "q = (1/9, 1/7, 1/5)", "equivalent_wavevectors": 8, "frequency_cm-1": 19, "speed_km_per_s": 1.9, "lifetime_ps": 22, "percent_of_heat": 2.3}, {"branch": 3, "at": "q = (1/9, 1/7, 1/5)", "equivalent_wavevectors": 8, "frequency_cm-1": 29, "speed_km_per_s": 2.8, "lifetime_ps": 9.6, "percent_of_heat": 2.1}, {"branch": 2, "at": "q = (1/9, 0, 0)", "equivalent_wavevectors": 2, "frequency_cm-1": 9, "speed_km_per_s": 1.7, "lifetime_ps": 82, "percent_of_heat": 1.9}], "heat_capacity_weighted_anharmonic_linewidth_percent_of_frequency": 4.0, "cubic_forces_at_classical_thermal_displacements_percent_of_harmonic": 20, "four_phonon_percent_of_heat_carrying_phonons_scattering": 9, "tunnelling_percent_of_conductivity": 14}, "structure": {"cell": {"a": 6.792, "b": 10.431, "c": 10.553}, "sites": [["Yb", "4a", 0, 0, 0.25], ["In", "8l", 0.0049, 0.2808, 0], ["Se", "8k", 0.25, 0.25, 0.1889], ["Se", "8l", 0.2114, 0.936, 0]], "relaxed_in": "r²SCAN+rVV10", "starting_structure": "a calculated one from the Materials Project"}, "ground_state": {"method": "r²SCAN+rVV10", "program": "dft", "energy_above_hull_meV_per_atom": 40, "magnetic_order": "none"}, "notes_on_the_results": {"notes": ["In r²SCAN+rVV10 the crystal has no gap, or one of under 0.1 eV. Heat that electrons carry, which is most of a good metal's, is left out, and so is their scattering of phonons. In our test, InAs, InSb and black phosphorus, whose calculated gaps are under 0.1 eV, came within 13% of their measured conductivities. Cu, TiC and θ-TaN came within 15% of the lattice's part in published calculations that have that scattering, but W was 4 times as high. Al was about 2 to 3.5 times as high as published even without it. TiN, HfN, TaC and NbC, which were checked for their high values, were 4 to 9 times as high as published lattice parts.", "The conductivity would be 9% higher without four-phonon scattering, and 1% lower in the relaxation-time approximation.", "Our own correction for the longest sound waves, which phono3py's mesh samples poorly, gives 12% of the conductivity.", "The grains' walls are taken to scatter every phonon. The conductivity in grains includes 0.12 W/(m K) of tunnelling, which was calculated again with the walls' scattering added to the modes' widths. The values by axis within one grain include tunnelling.", "Tunnelling isn't calculated again for the mean values without four-phonon scattering and with one isotope of each element, but is held at 0.12 W/(m K).", "By the fitted force constants, the lowest optical mode at Γ is 38 cm⁻¹, with 58% of its kinetic energy on Yb, 22% on In and 21% on Se (18% on Se1); and the lowest mode of the waves that double the cell, at q = (0, 0, 1/2), is 21 cm⁻¹, moving the atoms mostly along b, with 44% of its kinetic energy on Se (23% on Se2 and 21% on Se1), 32% on In and 25% on Yb. Under 40 cm⁻¹ the fit can be off by tens of cm⁻¹, and can hide a weak instability. A mode can be low because its atoms are heavy, so these shares needn't show which atom is held most loosely.", "A separate calculation of its harmonic spectrum, by frozen waves, found no imaginary mode at its own wavevectors.", "The remaining notes are on the crystal's structure and ground state.", "Spin–orbit coupling takes the ground state's density of states at the Fermi level from 0.00 to 5.67 per eV per atom."]}, "run_times": {"this_property": ["Drawing of randomly displaced supercells: 1 s on 4 vCPUs (AMD EPYC).", "r²SCAN+rVV10 single point, 104 runs: from 16 s (56 atoms, 2×2×2 k-mesh) to 2.9 min (70 atoms, 48 k-points) on 16 vCPUs, summing to 2.0 h.", "phono3py and FourPhonon, phonon Boltzmann transport with three-phonon scattering and randomly sampled four-phonon processes, after a fit of force constants to given forces (14 atoms, 630 three-phonon q-points): 5.4 min on 16 vCPUs (AMD EPYC).", "Together these used 33 vCPU-hours."]}}